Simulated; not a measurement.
{"formula": "Ca4BiSbO", "space_group": "I4mm", "property": "Seebeck coefficient against doping and temperature", "of": {"carriers": "electrons"}, "method": {"name": "Boltzmann equation at a constant relaxation time, on r²SCAN's bands with spin–orbit coupling and without rVV10", "program": "The DFT code and BoltzTraP2 26.3.1", "known_error": "In our tests on 18 doped crystals with gaps under 1 eV in r²SCAN, it missed 76 measured coefficients by 24 μV/K in the median, and nine in ten by under 100. Our checks add no k-points between the lines that a note describes, so a value can occasionally be off by several times what they show, above all where many bands cross near an edge, as in a supercell."}, "notes": ["Each mass is that of one parabolic band with as many electrons and the same conductivity or Seebeck coefficient. Those are of the electrons alone, and count the undoped crystal's own among them.", "The values without an axis are for grains of all orientations side by side.", "While one sign of carrier conducts, the coefficient depends on how the relaxation time changes with energy, and not on its length. The second set of values has scattering in proportion to the density of states, which in doped crystals missed measurements by more, nearly always falling short, and sometimes had the wrong sign.", "Doping only moves the Fermi level in the static crystal's bands, which is crude at 10²¹ per cm³. Phonon drag and polarons are left out, and whether the crystal can be so doped or so heated isn't calculated.", "The remaining notes are on the crystal's structure and ground state.", "Without spin–orbit coupling, the gap in r²SCAN+rVV10 of a compound of Pb, Bi or Po can be far wider than the real one, as it is in PbTe and Bi₂Te₃.", "With spin–orbit coupling a gap in r²SCAN+rVV10 is usually too narrow, so it needn't be nearer the real one than the gap without."], "caution": "Some of these results are doubtful; see the notes after them.", "structure": {"cell": {"a": 4.687, "c": 16.396}, "sites": [["Ca", "2a", 0, 0, 0], ["Ca", "2a", 0, 0, 0.3306], ["Ca", "4b", 0, 0.5, 0.1594], ["Bi", "2a", 0, 0, 0.8015], ["Sb", "2a", 0, 0, 0.5223], ["O", "2a", 0, 0, 0.1531]], "relaxed_in": "r²SCAN+rVV10", "starting_structure": "a calculated one from the Alexandria database"}, "values": {"net_doping_per_cm3": [1e+18, 1e+19, 1e+20, 1e+21], "seebeck_coefficient_microvolt_per_K": {"300 K": [-346, -163, -52, null], "600 K": [-443, -252, -103, null], "900 K": [-484, -317, -154, null]}, "seebeck_coefficient_with_scattering_by_density_of_states_microvolt_per_K": {"300 K": [-294, -116, -16, null], "600 K": [-381, -189, -42, null], "900 K": [-419, -240, -72, null]}, "seebeck_coefficient_by_axis_microvolt_per_K": {"a": {"300 K": [-345, -162, -51, null], "600 K": [-442, -251, -103, null], "900 K": [-486, -316, -154, null]}, "c": {"300 K": [-355, -172, -57, null], "600 K": [-455, -262, -105, null], "900 K": [-462, -323, -152, null]}}, "conductivity_over_relaxation_time_1e18_per_ohm_m_s": {"300 K": [0.11, 1.0, 7.8, null], "600 K": [0.093, 0.9, 7.4, null], "900 K": [0.084, 0.79, 6.8, null]}, "conductivity_over_relaxation_time_by_axis_1e18_per_ohm_m_s": {"a": {"300 K": [0.15, 1.4, 11, null], "600 K": [0.13, 1.2, 10, null], "900 K": [0.11, 1.1, 9.2, null]}, "c": {"300 K": [0.026, 0.25, 2.3, null], "600 K": [0.024, 0.24, 2.2, null], "900 K": [0.024, 0.22, 1.9, null]}}, "undoped_seebeck_coefficient_microvolt_per_K": {"600 K": -87, "900 K": -56}, "undoped_seebeck_coefficient_with_scattering_by_density_of_states_microvolt_per_K": {"600 K": -234, "900 K": -189}, "undoped_seebeck_coefficient_by_axis_microvolt_per_K": {"a": {"600 K": -135, "900 K": -98}, "c": {"600 K": 246, "900 K": 209}}, "undoped_conductivity_over_relaxation_time_1e18_per_ohm_m_s": {"600 K": 0.00079, "900 K": 0.023}, "undoped_conductivity_over_relaxation_time_by_axis_1e18_per_ohm_m_s": {"a": {"600 K": 0.001, "900 K": 0.03}, "c": {"600 K": 0.0003, "900 K": 0.0094}}, "undoped_carriers_of_each_sign_per_cm3": {"600 K": 4700000000000000.0, "900 K": 1.6e+17}, "fermi_level_above_the_conduction_band_bottom_eV": {"300 K": [-0.04, 0.04, 0.2, null], "600 K": [-0.14, -0.01, 0.19, null], "900 K": [-0.26, -0.08, 0.15, null]}, "conductivity_mass_in_electron_masses": {"300 K": [0.26, 0.28, 0.36, null], "600 K": [0.3, 0.31, 0.38, null], "900 K": [0.35, 0.36, 0.42, null]}, "seebeck_mass_in_electron_masses": {"300 K": [0.32, 0.32, 0.38, null], "600 K": [0.34, 0.34, 0.4, null], "900 K": [0.38, 0.39, 0.45, null]}, "highest_power_factor_over_relaxation_time_1e10_W_per_m_K2_s": {"300 K": 3.2, "600 K": 13, "900 K": 27}, "doping_at_that_power_factor_per_cm3": {"300 K": 6e+20, "600 K": 7e+20, "900 K": 9e+20}, "seebeck_coefficient_at_that_power_factor_microvolt_per_K": {"300 K": -32, "600 K": -62, "900 K": -87}, "with_a_coefficient_of_at_least_100_microvolt_per_K": {"highest_power_factor_over_relaxation_time_1e10_W_per_m_K2_s": {"300 K": 2.8, "600 K": 7.9, "900 K": 21}, "doping_at_that_power_factor_per_cm3": {"300 K": 2e+19, "600 K": 8e+19, "900 K": 4e+20}, "seebeck_coefficient_at_that_power_factor_microvolt_per_K": {"300 K": -135, "600 K": -114, "900 K": -101}}, "gap_of_these_bands_eV": 0.84}, "ground_state": {"method": "r²SCAN+rVV10", "program": "dft", "energy_above_hull_meV_per_atom": 0, "magnetic_order": "none"}, "notes_on_the_results": {"notes": ["The undoped crystal's own electrons and holes change the coefficient by 10 μV/K or more up to 10¹⁸ per cm³ at 900 K, and the second set's often at heavier doping and lower temperature too. Those values hang on the gap, and on giving electrons and holes the same relaxation time. r²SCAN usually makes a gap too narrow. HSE06 gives these bands a gap of 1.09 eV.", "The bands have a gap of 0.84 eV, against a gap of 1.23 eV without spin–orbit coupling.", "Within 0.3 eV of their bottom, the conduction bands have minima at the zone-boundary point k = (0, 0, 1) (one valley). Here k is in the reciprocal axes of the conventional cell. Valleys with a barrier of under 15 meV between them count as one. Where two bands cross, the interpolation can make the crossing look like a valley.", "The sums count the calculated bands' states within 1.2 eV of the band edges, with BoltzTraP2's limit on the Fermi function's argument (fd._FD_XMAX) set to 60. For the second set, our script finds the mean squared velocity at each energy in bins of 0.005 meV, on up to eight randomly shifted k-meshes.", "BoltzTraP2 interpolated the bands from 215 k-points that symmetry leaves distinct, and misses further points near the edges by about 1 meV. The crystal's lattice planes lie up to 8.2 Å apart, so each k-point near a band edge was put on a line of 12 across the zone, at right angles to those planes. As a check, the sums were repeated with lines of half as many, and with a Fourier series that is smoother from one line to the next, each time with other random shifts. That changes the given tables of Seebeck coefficients and conductivities by 2% or less, with a coefficient's size taken as at least 86 μV/K and at most 500.", "The undoped values hang on the gap, and the coefficient above all on the assumption that electrons and holes have the same relaxation time. At 600 K they hold only for a perfect crystal, since a real one's defects can outnumber so few carriers. At 300 K so few carriers cross the gap that they aren't given.", "A null Seebeck coefficient at one doping is where the Fermi level would lie over 0.5 eV beyond the gap, which wasn't calculated.", "The highest power factor is sought among the dopings of 10¹⁷ to 10²¹ per cm³ that give the coefficient the carriers' own sign, and leave the Fermi level within 0.5 eV of the gap. At 300, 600 and 900 K it is still rising at one of those limits. At 300, 600 and 900 K its coefficient is under 100 μV/K in size, so the carriers' own conduction of heat would leave a poor thermoelectric."]}, "run_times": {"this_property": ["r²SCAN single point, 2 runs (7 atoms): 8 s (75 k-points) and 10 s (243 k-points) on 4 vCPUs (AMD EPYC).", "r²SCAN single point with band energies, 4 runs (7 atoms, 75 k-points): from 8 s (bands at 6 k-points) to 18 s (bands at 55 k-points) on 4 vCPUs (AMD EPYC), summing to 44 s.", "r²SCAN+SOC single point with band energies, 3 runs (7 atoms, 75 k-points): from 18 s (bands at 30 k-points) to 33 s (bands at 48 k-points) on 16 vCPUs (Intel Xeon), summing to 74 s.", "r²SCAN+SOC single point with band energies (7 atoms, 75 k-points, bands at 10 k-points): 24 s on 4 vCPUs (Intel Xeon).", "r²SCAN+SOC single point with band energies (7 atoms, 75 k-points, bands at 109 k-points): 1.8 min on 4 vCPUs (Intel Xeon).", "BoltzTraP2, band interpolation and Boltzmann transport, 3 runs (7 atoms, 16 bands): from 32 s to 42 s (both of those: 215 irreducible k-points) on 4 vCPUs (Intel Xeon), summing to 1.9 min.", "BoltzTraP2, band interpolation and search for valleys (7 atoms, 16 bands, 112 irreducible k-points): 7 s on 4 vCPUs (AMD EPYC).", "Together these used 41 vCPU-minutes."]}}